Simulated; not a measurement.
{"formula": "Y4ZnTe3", "space_group": "Cmmm", "property": "orbital make-up of the electronic states", "method": {"name": "r²SCAN+rVV10, with Löwdin's projections of the states", "program": "our DFT code", "known_error": "In our tests on 61 crystals, our DFT code and VASP agreed within 0.05 eV on a centre and 1 point on a share nine times in ten, but another choice of orbitals often changes a share by 10 to 60% of itself, and typically moves a centre by 0.1 eV, or by 0.3 for an early metal's d and 0.7 for a metal's p."}, "notes": ["Our DFT code projects the states on free atoms' orbitals, made orthogonal by Löwdin's method, and our own script averages over energy, so counts and shares are approximate.", "A shell's centre is the mean energy of the middle 80% of its filled states, over all its element's atoms, and its marks are the means around their 10% and 90% points. Its count includes its share of the bonds, so a formally empty shell has one too.", "In our tests against measurement (in arXiv:1505.05245 and arXiv:2007.11150), r²SCAN put the d states of Zn and Cd 1.6 to 3.2 eV too high.", "Energies are from the Fermi level, and states are counted down to −17 eV. A shell may have gaps between its marks, so its centre is a mean and needn't be a level. Weight in a distant band can pull a mark far out, and the centre too.", "Densities of states are of both spins, and are converged to about 5%, except beside narrow peaks and in dips. Those at the Fermi level are averaged over about 0.1 eV, so beside a steep edge they take in its tail.", "The rest of the states lies in shells that aren't named, such as most elements' outer s, or in no orbital, as between the atoms. Most metals' empty p shells aren't projected on, so their neighbours' counts and shares take in part of that weight.", "The d shell of Y is wide enough to take in part of the neighbours' states, so its weight in the filled states and at the Fermi level can be too high.", "These states are calculated without spin–orbit coupling, which would split Te 5p."], "structure": {"cell": {"a": 8.854, "b": 12.197, "c": 4.176}, "sites": [["Y", "4g", 0.2705, 0, 0], ["Y", "4j", 0, 0.2645, 0.5], ["Zn", "2c", 0.5, 0, 0.5], ["Te", "2d", 0, 0, 0.5], ["Te", "4e", 0.25, 0.25, 0]], "relaxed_in": "r²SCAN+rVV10", "starting_structure": "a calculated one from the Alexandria database"}, "values": {"filled_shells": {"Y 4d": {"electrons_per_atom": 2.3, "centre_eV": -2.44, "lower_mark_eV": null, "upper_mark_eV": -0.3}, "Zn 3d": {"electrons_per_atom": 9.9, "centre_eV": -6.99, "lower_mark_eV": -7.1, "upper_mark_eV": -6.9}, "Te 5s": {"electrons_per_atom": 1.6, "centre_eV": -12.44, "lower_mark_eV": -12.9, "upper_mark_eV": -11.8}, "Te 5p": {"electrons_per_atom": 4.5, "centre_eV": -4.09, "lower_mark_eV": -5.4, "upper_mark_eV": -3.0}}, "states_at_the_fermi_level_per_eV_per_atom": 0.33, "mean_states_per_eV_per_atom_in_ranges_from_the_fermi_level": {"−1.5 to 0 eV": 0.5, "−0.3 to 0 eV": 0.48, "0 to 0.3 eV": 0.3, "0 to 1.5 eV": 0.52}, "shares_at_the_fermi_level_percent": {"Y 4d": 76, "Te 5p": 8, "the rest": 16}, "states_at_the_fermi_level_per_eV_per_atom_of_its_element": {"Y 4d": 0.5, "Zn 3d": 0.009, "Te 5s": 0.002, "Te 5p": 0.067}}, "ground_state": {"method": "r²SCAN+rVV10", "program": "our DFT code", "energy_above_hull_meV_per_atom": 27, "magnetic_order": "none"}, "notes_on_the_results": {"notes": ["Part of Y 4d lies far down, among the s bands, which pull its lower mark down to −7.4 eV, so that isn't given as a value.", "Within 1.5 eV of the Fermi level the density of states, per eV and atom and averaged over about 0.1 eV, is highest (0.83) at the upper end of that range. Within 1.5 eV of the Fermi level it is lowest (0.048) at the lower end of that range."]}, "run_times": {"this_property": ["Our DFT code, r²SCAN+rVV10 single point with density of states (8 atoms, 225 k-points, 1,296-point k-mesh for the density of states): 27 s on 16 vCPUs (AMD EPYC)."]}}